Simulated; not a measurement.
{"formula": "KTl2TiCl6", "space_group": "P-1", "property": "relaxed structure and formation energy", "method": {"name": "r²SCAN+U+rVV10 (U = 1.4 eV on Ti)", "program": "our DFT code", "known_error": "On oxides and halides with a U in our tests, it missed measured formation enthalpies by 0.03 eV per atom and volumes by 2% on average. Its competing phases and elements may have used any of our builds. Put on one zero, their energies agreed within 0.13 meV per atom in nine of ten, but about one magnetic run in fifty ended in another state."}, "notes": ["DFT took every step of the relaxation. No distortion of lower symmetry was looked for, except any that an order of spins or orbitals brings, so the crystal may be unstable against one.", "The values with spin–orbit coupling rest on a further run, with no atom moved and the spins started along c. All the others leave it out. In our tests on six compounds, our DFT code and VASP differed by 0.01 eV per atom on average in the coupling's effect on the formation energy.", "The hull is built from a list of measured and predicted phases of these elements, in the same method. Most of those were relaxed by a learned potential and then loosely by DFT, which in a few left the potential's cell as it was.", "The energies of the metals with a U, and of O₂, F₂ and Cl₂, each have a shift that is fitted to measured formation enthalpies.", "A label such as Cl1 counts that element's sites, in the structure's order.", "The formation energy is relative to bcc K, hcp Tl, Ti's fitted energy and Cl₂'s fitted energy.", "Our list of phases has no other structure of this formula, so none was compared.", "In our tests on five chlorides and bromides, the gap in r²SCAN with a U was up to 1.5 eV too narrow.", "r²SCAN+U+rVV10 can choose the wrong magnetic order, or give one to a crystal that really has none.", "A U can give moments to a compound with one d electron that really has none, as it does the metal SrVO₃, and VO₂, whose ions really pair.", "With a U, an order of the d orbitals can distort a crystal far more than it really does."], "caution": "Some of these results are doubtful; see the notes after them.", "structure": {"cell": {"a": 6.966, "b": 7.132, "c": 7.137, "alpha": 66.32, "beta": 66.06, "gamma": 66.57}, "sites": [["K", "1a", 0, 0, 0], ["Tl", "2i", 0.2546, 0.269, 0.2526], ["Ti", "1h", 0.5, 0.5, 0.5], ["Cl", "2i", 0.1851, 0.6866, 0.361], ["Cl", "2i", 0.294, 0.6366, 0.8128], ["Cl", "2i", 0.3704, 0.1872, 0.6893]], "relaxed_in": "r²SCAN+U+rVV10 (U = 1.4 eV on Ti)", "before_relaxation": {"source": "a calculated one from the Alexandria database", "space_group": "R3", "cell": {"a": 7.616, "c": 18.625}, "sites": [["K", "3a", 0, 0, 0], ["Tl", "3a", 0, 0, 0.2213], ["Tl", "3a", 0, 0, 0.7249], ["Ti", "3a", 0, 0, 0.5052], ["Cl", "9b", 0.0514, 0.7717, 0.5843], ["Cl", "9b", 0.1042, 0.374, 0.0997]]}}, "values": {"formation_energy_eV_per_atom": -1.69, "energy_above_hull_meV_per_atom": 15, "band_gap_eV": 1.63, "gap_is_direct": false, "least_direct_gap_eV": 1.8, "density_g_per_cm3": 4.13, "volume_Å3_per_atom": 28.49, "magnetic_order": "ferromagnetic", "kind_of_order_is_decided_in_this_method": false, "net_moment_μB_per_formula_unit": 1.0, "formation_energy_with_spin_orbit_eV_per_atom": -1.652, "band_gap_with_spin_orbit_eV": 1.62, "dimensions_of_bonding": 3, "is_polar": false, "nearest_neighbours_Å": {"Ti–Cl": 2.41, "K–Cl": 3.01, "Tl–Cl": 3.17}, "neighbours": {"K": "6 Cl at 3.01 Å [KCl₆ octahedron, angles 77 to 103°]", "Tl": "7 Cl (6 at 3.17 to 3.30 and 1 at 3.80 Å) [2 more Cl at 4.00 to 4.10 Å]", "Ti": "6 Cl (2 at 2.41, 2 at 2.44 and 2 at 2.46 Å) [TiCl₆ octahedron]", "Cl1": "1 Ti at 2.44 Å, 1 K at 3.01 Å and 2 Tl at 3.18 and 3.19 Å", "Cl2": "1 Ti at 2.46 Å, 1 K at 3.01 Å and 3 Tl (1 at 3.17, 1 at 3.29 and 1 at 3.80 Å)", "Cl3": "1 Ti at 2.41 Å, 1 K at 3.01 Å and 2 Tl at 3.26 and 3.30 Å"}, "shortest_distances_of_other_pairs_Å": {"Tl–Ti": 3.97}, "lowest_mixture_of_other_formulas": [{"formula": "Tl3Ti2Cl9", "space_group": "Cmc2_1", "share_of_atoms": 0.467, "formation_energy_eV_per_atom": -1.616, "structure_is_by_analogy": true}, {"formula": "K3TiCl6", "space_group": "P2_1/c", "share_of_atoms": 0.333, "formation_energy_eV_per_atom": -2.157, "structure_is_from": "the Materials Project"}, {"formula": "TlCl", "space_group": "Pm-3m", "share_of_atoms": 0.2, "formation_energy_eV_per_atom": -1.158, "structure_is_from": "the Materials Project"}], "energy_above_that_mixture_meV_per_atom": 15}, "notes_on_the_results": {"notes": ["Another state ties with parallel spins, which are shown by convention.", "The lowest orders that were compared lie within 1 meV per magnetic atom of each other, so in this method the crystal would order only below about 10 K, if at all, unless other pairs of spins couple more strongly.", "The crystal's relaxation began in space group R3 with 10 atoms in the primitive cell, and didn't keep that symmetry.", "Through its 7 Cl, Tl shares a face with 1 Ti, edges with 4 Tl and 1 Ti, and corners with 2 Tl and 2 Ti. Through its 6 Cl, Ti shares faces with 2 Tl, edges with 2 Tl, and corners with 4 Tl. That count leaves out K.", "The magnetic order is undecided, since the lowest states are too close to rank with confidence.", "The gap depends on the order: in r²SCAN+U+rVV10 and on the same k-points, another state, with opposed spins and no net moment, has a gap that is 0.18 eV wider.", "Occupations of the d shells' natural orbitals, out of 1 for each spin, with U = 1.4 eV on Ti: Ti, majority 0.99, 0.27, 0.23, 0.10 × 2 and minority 0.23, 0.22, 0.09 × 2, 0.07.", "The electrons with a U may settle in several states, and this is the lowest that a search found in this cell. The orbitals with a U have less symmetry than the starting structure, and the atoms were free to follow.", "The band gap is indirect, from the zone-boundary point k = (0.5, 0.5, 0.5) to Γ. Both edges of the gap belong to the majority spin. The least direct gap within one spin lies at a point near k = (0.51, 0.1, 0.32). Here k is in the reciprocal axes of the conventional cell."]}, "run_times": {"relaxation_and_ground_state": ["The learned potential PET-MAD, first guess at the structure, which DFT may not use (10 atoms): 12 s on 4 vCPUs (Intel Xeon).", "Our DFT code, r²SCAN+U+rVV10 single point, 11 runs (10 atoms): from 23 s (50 k-points, spin-polarised) to 3.4 min (3×3×3 k-mesh, spin-polarised) on 4 vCPUs (Intel Xeon), summing to 12 min.", "Our DFT code, r²SCAN+U+rVV10 single point, 34 runs (spin-polarised): from 9 s (20 atoms, 24 k-points, light settings) to 38 s (20 atoms, 64 k-points, light settings) on 16 vCPUs, summing to 11 min.", "Our DFT code, r²SCAN+U+rVV10 search for the lowest filling of the orbitals, 6 runs (10 atoms, spin-polarised, light settings): from 87 s (12 k-points) to 8.9 min (2×2×2 k-mesh) on 4 vCPUs (Intel Xeon), summing to 32 min.", "Our DFT code, r²SCAN+U+rVV10 relaxation, 12 runs (spin-polarised): from 21 s (10 atoms, 144 k-points, 2 steps) to 2.7 min (10 atoms, 50 k-points, 15 steps) on 16 vCPUs, summing to 12 min.", "Our DFT code, r²SCAN+U+rVV10 single point (10 atoms, 3×3×3 k-mesh, spin-polarised): 76 s on 4 vCPUs (Intel Xeon).", "Our DFT code, r²SCAN+U+rVV10 single point with band energies, 4 runs (10 atoms, spin-polarised): from 14 s (3×3×3 k-mesh, bands at 18 k-points) to 43 s (144 k-points, bands at 113 k-points) on 16 vCPUs (Intel Xeon), summing to 99 s.", "Our DFT code, r²SCAN+U+rVV10+SOC single point with band energies (10 atoms, 3×3×3 k-mesh, bands at 18 k-points): 34 s on 16 vCPUs (Intel Xeon).", "Together these used 9.8 vCPU-hours."]}}